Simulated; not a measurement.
{"formula": "LiScW2O8", "space_group": "C2/c", "property": "relaxed structure and formation energy", "method": {"name": "r²SCAN", "program": "dft", "known_error": "On oxides and halides in our tests, it missed measured formation enthalpies by 0.07 eV per atom and volumes by 1% on average. Its competing phases and elements may have used any of our builds. Put on one zero, their energies agreed within 0.13 meV per atom in nine of ten, but about one magnetic run in fifty ended in another state."}, "notes": ["The values with spin–orbit coupling rest on a further run, with no atom moved. All the others leave it out.", "The hull is built from a list of measured and predicted phases of these elements, in the same method. Most of those were relaxed by a learned potential and then loosely by DFT, which in a few left the potential's cell as it was.", "In our tests the cohesive energies of 22 transition metals missed by 0.4 eV per atom on average, and a compound carries its elements' errors in proportion.", "A label such as O1 counts that element's sites, in the structure's order.", "The formation energy is relative to bcc Li, hcp Sc (ferromagnetic in r²SCAN, unlike the real metal; the moments lower that metal by about 40 meV per Sc atom), bcc W and O₂ molecules.", "Our list of phases has no other structure of this formula, so none was compared.", "The relaxed crystal is itself among the listed phases, one from the Materials Project.", "In a wide-gap oxide of Ti, V, Nb, Ta, Mo or W, the gap in r²SCAN is typically 0 to 15% below the measured edge of absorption, by our tests."], "values": {"formation_energy_eV_per_atom": -2.714, "energy_above_hull_meV_per_atom": 0, "cohesive_energy_eV_per_atom": 6.4, "band_gap_eV": 3.83, "gap_is_direct": false, "least_direct_gap_eV": 3.87, "density_g_per_cm3": 6.69, "volume_Å3_per_atom": 11.33, "magnetic_order": "none", "formation_energy_with_spin_orbit_eV_per_atom": -2.705, "band_gap_with_spin_orbit_eV": 3.81, "least_direct_gap_with_spin_orbit_eV": 3.85, "dimensions_of_bonding": 3, "is_polar": false, "nearest_neighbours_Å": {"W–O": 1.78, "Li–O": 2.04, "Sc–O": 2.07}, "neighbours": {"Li": "6 O (2 at 2.04, 2 at 2.12 and 2 at 2.44 Å) [LiO₆ octahedron, uneven bonds, angles 72 to 111°]", "Sc": "6 O (2 at 2.07, 2 at 2.09 and 2 at 2.18 Å) [ScO₆ octahedron, angles 78 to 106°]", "W": "6 O at 1.78 to 2.22 Å [WO₆ octahedron, uneven bonds, angles 73 to 104°]", "O1": "1 W at 1.79 Å, 1 Sc at 2.09 Å (W–O–Sc 133°) and 1 Li at 2.44 Å", "O2": "1 W at 1.78 Å, 1 Li at 2.12 Å and 1 Sc at 2.18 Å", "O3": "2 W at 1.94 and 2.22 Å and 1 Sc at 2.07 Å", "O4": "2 W at 1.87 and 2.09 Å and 1 Li at 2.04 Å"}, "shortest_distances_of_other_pairs_Å": {"W–W": 3.24, "Li–Sc": 3.28, "Li–W": 3.4, "Sc–W": 3.57}, "lowest_mixture_of_other_formulas": [{"formula": "Sc2W3O12", "space_group": "Pbcn", "share_of_atoms": 0.708, "formation_energy_eV_per_atom": -2.795, "structure_is_from": "the Materials Project"}, {"formula": "Li2WO4", "space_group": "R-3", "share_of_atoms": 0.292, "formation_energy_eV_per_atom": -2.422, "structure_is_from": "the Materials Project"}], "energy_above_that_mixture_meV_per_atom": -28}, "structure": {"cell": {"a": 9.531, "b": 11.596, "c": 4.923, "beta": 90.86}, "sites": [["Li", "4e", 0, 0.1492, 0.25], ["Sc", "4e", 0, 0.6633, 0.25], ["W", "8f", 0.2422, 0.0907, 0.7461], ["O", "8f", 0.1274, 0.3191, 0.0964], ["O", "8f", 0.1205, 0.1908, 0.6027], ["O", "8f", 0.1431, 0.4438, 0.5653], ["O", "8f", 0.1433, 0.0488, 0.0551]], "relaxed_in": "r²SCAN", "before_relaxation": {"source": "a calculated one from the Materials Project", "space_group": "C2/c", "cell": {"a": 9.666, "b": 11.608, "c": 5.075, "beta": 91.3}, "sites": [["Li", "4e", 0, 0.1671, 0.25], ["Sc", "4e", 0, 0.6682, 0.25], ["W", "8f", 0.2468, 0.0862, 0.7527], ["O", "8f", 0.1216, 0.3172, 0.0967], ["O", "8f", 0.123, 0.1899, 0.6132], ["O", "8f", 0.1407, 0.4432, 0.5649], ["O", "8f", 0.1472, 0.0513, 0.0646]]}}, "notes_on_the_results": {"notes": ["DFT reaches this structure both by itself and after a learned potential has taken the relaxation's first steps. No distortion of lower symmetry was looked for, except any that an order of spins or orbitals brings, so the crystal may be unstable against one.", "Through its 6 O, Li shares edges with 2 Sc, and corners with 8 W. Through its 6 O, Sc shares edges with 2 Li, and corners with 8 W. Through its 6 O, W shares edges with 2 W, and corners with 4 Li and 4 Sc.", "No moments survive from a start with parallel spins.", "The band gap is indirect, from a point near k = (0.12, 0, −0.3) to a point near k = (0.7, 0, 0.08). The least direct gap lies at a point near k = (0.68, 0, 0.06). Here k is in the reciprocal axes of the conventional cell."]}, "run_times": {"relaxation_and_ground_state": ["The learned potential PET-MAD, first guess at the structure, which DFT may not use (24 atoms): 21 s on 4 vCPUs (AMD EPYC).", "r²SCAN single point, 4 runs (24 atoms): from 12 s (36 k-points, spin-polarised) to 35 s (144 k-points) on 4 vCPUs (Intel Xeon), summing to 90 s.", "r²SCAN relaxation, 2 runs (24 atoms): 21 s (24 k-points, 7 steps) and 28 s (36 k-points, 8 steps) on 4 vCPUs (Intel Xeon).", "r²SCAN single point with band energies (24 atoms, 36 k-points, bands at 85 k-points): 30 s on 16 vCPUs (Intel Xeon).", "r²SCAN single point with band energies, 2 runs (24 atoms, 36 k-points): 24 s (bands at 20 k-points) and 42 s (bands at 21 k-points) on 4 vCPUs (Intel Xeon).", "r²SCAN+SOC single point with band energies (24 atoms, 24 k-points, bands at 14 k-points): 9 s on 16 vCPUs (AMD EPYC).", "Together these used 25 vCPU-minutes."]}}